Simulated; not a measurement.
{"formula": "Ca3Au2Zn9", "space_group": "Immm", "property": "Mössbauer parameters", "of": {"nucleus": "197Au"}, "method": {"name": "r²SCAN", "program": "dft", "known_error": "Those of linear gold(I) were 11 to 38% too small, and those of square-planar gold(III) up to 1.9 mm/s off, most of all where the measured one is near zero."}, "notes": ["Spin–orbit coupling is left out, which can move the gradients at and beside Au. In our tests it moved some heavy elements' by next to nothing, and Bi's in Bi₂Se₃ by over half.", "The line was fitted to shifts from −1.47 to +2.45 mm/s, so one outside that range may be further off."], "values": {"sites": {"Au": {"isomer_shift_mm_per_s": null, "quadrupole_splitting_mm_per_s": 2.56, "Vzz_1e21_V_per_m2": 22.9, "asymmetry": 0.57, "Vzz_axis": "along b"}}}, "structure": {"cell": {"a": 4.356, "b": 8.946, "c": 13.183}, "sites": [["Ca", "2a", 0, 0, 0], ["Ca", "4i", 0, 0, 0.3051], ["Au", "4h", 0, 0.2084, 0.5], ["Zn", "2d", 0.5, 0, 0.5], ["Zn", "8l", 0, 0.2829, 0.1295], ["Zn", "8l", 0, 0.3562, 0.3263]], "relaxed_in": "r²SCAN", "starting_structure": "a calculated one from the Alexandria database"}, "ground_state": {"method": "r²SCAN", "program": "dft", "energy_above_hull_meV_per_atom": 46, "magnetic_order": "none"}, "notes_on_the_results": {"notes": ["The parameters are for atoms at rest. Velocities are for the γ ray of 77.3 keV. The splitting has the sign of eQVzz, for the ground level's tabulated quadrupole moment Q of +547 mb (Stone, IAEA, INDC(NDS)-0833, 2021).", "At Au the isomer shift comes out as +3.32 mm/s.", "By Löwdin's projections in the DFT code, Au's d orbitals hold 9.74 electrons, and dxy + dx²−y² − (dxz + dyz)/2 − dz² is −0.02, with z along the axis of Vzz. These counts move charge from anions to cations, so they compare only between sites with like neighbours, and to about 0.03 electron. A positive imbalance makes Vzz more positive, but uneven p orbitals, which aren't counted, often outweigh it.", "The isomer shift is against a source in Pt, from the density at the nucleus by a straight line that is fitted to the measured shifts of 12 sites. It misses those by nearly a fifth of their range, so the shift isn't given as a value."]}, "run_times": {"this_property": ["r²SCAN single point with electric field gradients (14 atoms, 768 k-points): 78 s on 4 vCPUs (Intel Xeon).", "r²SCAN single point with electric field gradients on a coarser k-mesh as a check (14 atoms, 400 k-points): 38 s on 4 vCPUs (Intel Xeon).", "r²SCAN single point (14 atoms, 400 k-points): 15 s on 16 vCPUs (AMD EPYC).", "Together these used 12 vCPU-minutes."]}}